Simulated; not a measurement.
{"formula": "Sc3Co", "space_group": "Pnma", "property": "magnetic moments under pressure", "method": {"name": "r²SCAN, from cells of slightly less and more volume with the shape and atoms relaxed, at 0 K", "program": "dft", "known_error": "In our tests of r²SCAN on three strongly magnetic metals, the net moment's fall with pressure was within 12% of the measured one in two of them, but three times too small in YFe₂, and in 29 crystals whose d ln m/d ln V was 1 or more, another meta-GGA found no magnetic order in half, and typically differed by a factor of two in the rest."}, "notes": ["The remaining notes are on the crystal's structure and ground state.", "r²SCAN puts the magnetic metals Cr, Fe and Co too low in energy beside many of their compounds, so one that has been made can seem unstable, most of all where that element is among its competing phases.", "r²SCAN can give a metal moments that are too large, or that the real one lacks, and can choose the wrong order."], "caution": "Some of these results are doubtful; see the notes after them.", "structure": {"cell": {"a": 12.928, "b": 8.638, "c": 5.83}, "sites": [["Sc", "4c", 0.1068, 0.25, 0.2122], ["Sc", "4c", 0.3544, 0.25, 0.4505], ["Sc", "8d", 0.0368, 0.0652, 0.741], ["Sc", "8d", 0.2133, 0.5677, 0.4031], ["Co", "4c", 0.1811, 0.25, 0.6188], ["Co", "4c", 0.4391, 0.25, 0.0528]], "relaxed_in": "r²SCAN", "starting_structure": "a calculated one from the Materials Project"}, "values": {"log_moment_slope_with_log_volume": 6.05, "hydrostatic_bulk_modulus_GPa": 64.9}, "ground_state": {"method": "r²SCAN", "program": "dft", "energy_above_hull_meV_per_atom": 27, "magnetic_order": "antiferromagnetic"}, "notes_on_the_results": {"notes": ["With 2% less and more volume (steps of 0.02 in ln V), and the shape and atoms relaxed, in the same magnetic order, the pressure changes by +1.35 and −1.25 GPa, which is a bulk modulus of 64.9 GPa. Each 1% of volume changes a by 0.25%, b by 0.44% and c by 0.31%.", "The integral of the spin density's size, which is 0.36 μB per atom, changes by −12.65% when squeezed and by +11.54% when stretched, so d ln m/d ln V is 6.05.", "Its elastic constants didn't settle whether the structure is mechanically stable, and these results are for it with its symmetry kept.", "The remaining notes are on the crystal's structure and ground state.", "Another structure of this formula, one built by analogy with a form of Y₃Co, in space group P2_12_12_1, lies 11 meV per atom below the crystal."]}, "run_times": {"this_property": ["r²SCAN relaxation in a fixed cell, 6 runs (32 atoms, 140 k-points, spin-polarised): from 2.5 min (1 step) to 8.1 min (5 steps) on 16 vCPUs (AMD EPYC), summing to 32 min."]}}